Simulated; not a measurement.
{"formula": "SrCa2WO6", "space_group": "R3", "property": "band gap", "method": {"name": "HSE06, without phonons or spin–orbit coupling, but for the values that name the coupling", "program": "dft"}, "notes": ["The change that spin–orbit coupling makes to the gap is from HSE06 made self-consistent with it.", "Coordinates of k are in the reciprocal axes of the conventional cell."], "values": {"band_gap_eV": 5.09, "gap_type": "indirect", "valence_top_at": "zone-boundary point k = (0, 0, 1.5)", "conduction_bottom_at": "Γ", "least_direct_gap_eV": 5.14, "least_direct_gap_at": "zone-boundary point k = (0.5, 0, 0.5)", "band_gap_with_spin_orbit_eV": 4.95, "least_direct_gap_with_spin_orbit_eV": 5.0}, "structure": {"cell": {"a": 5.742, "c": 14.937}, "sites": [["Sr", "3a", 0, 0, 0], ["Ca", "3a", 0, 0, 0.2203], ["Ca", "3a", 0, 0, 0.7256], ["W", "3a", 0, 0, 0.5159], ["O", "9b", 0.0668, 0.3649, 0.1183], ["O", "9b", 0.0734, 0.6706, 0.2679]], "relaxed_in": "r²SCAN", "starting_structure": "a calculated one from the Alexandria database"}, "ground_state": {"method": "r²SCAN", "program": "dft", "energy_above_hull_meV_per_atom": 81, "band_gap_eV": 3.97, "band_gap_with_spin_orbit_eV": 3.82, "magnetic_order": "none"}, "notes_on_the_results": {"on_the_method": {"known_error": "In our tests on 35 oxides of early transition metals to which it gave over 4 eV, HSE06's gap was always wider than the measured one, mostly an edge of absorption, by 1.0 eV on average."}}, "run_times": {"this_property": ["HSE06 single point with band energies, 2 runs (10 atoms): 14 s (3×3×3 k-mesh, bands at 3 k-points) and 22 s (50 k-points, bands at 6 k-points) on 16 vCPUs (AMD EPYC).", "HSE06+SOC single point with band energies (10 atoms, 3×3×3 k-mesh, bands at 3 k-points): 65 s on 16 vCPUs (AMD EPYC).", "Together these used 27 vCPU-minutes."]}}